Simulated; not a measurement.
{"formula": "Co3Pd2Ga8", "space_group": "Cmmm", "property": "orbital make-up of the electronic states", "method": {"name": "r²SCAN, with Löwdin's projections of the states", "program": "our DFT code", "known_error": "In our tests on 61 crystals, our DFT code and VASP agreed within 0.05 eV on a centre and 1 point on a share nine times in ten, but another choice of orbitals often changes a share by 10 to 60% of itself, and typically moves a centre by 0.1 eV, or by 0.3 for an early metal's d and 0.7 for a metal's p."}, "notes": ["Our DFT code projects the states on free atoms' orbitals, made orthogonal by Löwdin's method, and our own script averages over energy, so counts and shares are approximate.", "A shell's centre is the mean energy of the middle 80% of its filled states, over all its element's atoms, and its marks are the means around their 10% and 90% points. Its count includes its share of the bonds, so a formally empty shell has one too.", "Energies are from the Fermi level, and states are counted down to −12 eV, or −17 for Ga 4s and Ga 4p. A shell may have gaps between its marks, so its centre is a mean and needn't be a level. Weight in a distant band can pull a mark far out, and the centre too.", "Densities of states are of both spins, and are converged to about 5%, except beside narrow peaks and in dips. Those at the Fermi level are averaged over about 0.1 eV, so beside a steep edge they take in its tail.", "The rest of the states lies in shells that aren't named, such as most elements' outer s, or in no orbital, as between the atoms. Most metals' empty p shells aren't projected on, so their neighbours' counts and shares take in part of that weight.", "The remaining notes are on the crystal's structure and ground state.", "r²SCAN puts the magnetic metals Cr, Fe and Co too low in energy beside many of their compounds, so one that has been made can seem unstable, most of all where that element is among its competing phases."], "caution": "The crystal's structure or ground state is in some doubt; see the notes after the results.", "structure": {"cell": {"a": 8.035, "b": 11.83, "c": 4.043}, "sites": [["Co", "2a", 0, 0, 0], ["Co", "4h", 0.2406, 0, 0.5], ["Pd", "4i", 0, 0.2458, 0], ["Ga", "4j", 0, 0.1209, 0.5], ["Ga", "4j", 0, 0.3884, 0.5], ["Ga", "8p", 0.2378, 0.3857, 0]], "relaxed_in": "r²SCAN", "starting_structure": "a calculated one from the Alexandria database"}, "values": {"filled_shells": {"Co 3d": {"electrons_per_atom": 8.0, "centre_eV": -1.64, "lower_mark_eV": -3.6, "upper_mark_eV": -0.6}, "Pd 4d": {"electrons_per_atom": 9.2, "centre_eV": -4.01, "lower_mark_eV": -5.8, "upper_mark_eV": -2.3}, "Ga 4s": {"electrons_per_atom": 1.1, "centre_eV": -7.04, "lower_mark_eV": -10.0, "upper_mark_eV": -2.8}, "Ga 4p": {"electrons_per_atom": 2.1, "centre_eV": -3.94, "lower_mark_eV": -8.5, "upper_mark_eV": -0.9}}, "states_at_the_fermi_level_per_eV_per_atom": 0.28, "mean_states_per_eV_per_atom_in_ranges_from_the_fermi_level": {"−1.5 to 0 eV": 0.85, "−0.3 to 0 eV": 0.34, "0 to 0.3 eV": 0.32, "0 to 1.5 eV": 0.36}, "shares_at_the_fermi_level_percent": {"Co 3d": 43, "Ga 4p": 37, "Ga 4s": 7, "Pd 4d": 7, "the rest": 5}, "states_at_the_fermi_level_per_eV_per_atom_of_its_element": {"Co 3d": 0.52, "Pd 4d": 0.13, "Ga 4s": 0.033, "Ga 4p": 0.17}}, "ground_state": {"method": "r²SCAN", "program": "our DFT code", "energy_above_hull_meV_per_atom": 53, "magnetic_order": "ferrimagnetic", "kind_of_order_is_decided_in_this_method": false}, "notes_on_the_results": {"notes": ["Within 1.5 eV of the Fermi level the density of states, per eV and atom and averaged over about 0.1 eV, is highest (1.35) at −1.25 eV. It stays above half of that from −2.83 to −0.53 eV, which reaches beyond those 1.5 eV. Within 1.5 eV of the Fermi level it is lowest (0.28) at the Fermi level.", "The remaining notes are on the crystal's structure and ground state.", "DFT often gives a metal weak moments that the real one lacks, so this one's may not be real."]}, "run_times": {"this_property": ["Our DFT code, r²SCAN single point with density of states, 2 runs (13 atoms, 1,600-point k-mesh for the density of states, spin-polarised): 97 s (324 k-points) and 3.6 min (832 k-points) on 16 vCPUs (AMD EPYC)."]}}